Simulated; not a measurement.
{"formula": "C13H15ClN4O3", "space_group": "P1", "property": "orbital make-up of the electronic states", "method": {"name": "r²SCAN+rVV10, with Löwdin's projections of the states", "program": "our DFT code", "known_error": "In our tests on 61 crystals, our DFT code and VASP agreed within 0.05 eV on a centre and 1 point on a share nine times in ten, but another choice of orbitals often changes a share by 10 to 60% of itself, and typically moves a centre by 0.1 eV, or by 0.3 for an early metal's d and 0.7 for a metal's p."}, "notes": ["Our DFT code projects the states on free atoms' orbitals, made orthogonal by Löwdin's method, and our own script averages over energy, so counts and shares are approximate.", "A shell's centre is the mean energy of the middle 80% of its filled states, over all its element's atoms, and its marks are the means around their 10% and 90% points. Its count includes its share of the bonds, so a formally empty shell has one too.", "Energies are from the valence-band top, and states are counted down to −12 eV. A shell may have gaps between its marks, so its centre is a mean and needn't be a level. Weight in a distant band can pull a mark far out, and the centre too.", "The shares of the highest filled and the lowest empty state are means over any states that are degenerate with them. Those within 0.3 eV can differ, since a flatter band nearby can outweigh that state.", "The rest of the states lies in shells that aren't named, such as most elements' outer s, or in no orbital, as between the atoms.", "The remaining notes are on the crystal's structure and ground state.", "In a crystal of molecules, the gap in r²SCAN+rVV10 was typically 35 to 45% narrower than by G₀W₀ in our tests."], "caution": "Some of these results are doubtful; see the notes after them.", "structure": {"cell": {"a": 6.806, "b": 8.64, "c": 12.555, "alpha": 76.6, "beta": 79.82, "gamma": 75.87}, "sites": [["C", "1a", 0, 0, 0], ["C", "1a", 0.003, 0.0061, 0.7151], ["C", "1a", 0.0652, 0.6883, 0.2405], ["C", "1a", 0.1777, 0.7112, 0.0315], ["C", "1a", 0.2156, 0.9835, 0.0296], ["C", "1a", 0.2213, 0.4492, 0.3015], ["C", "1a", 0.2662, 0.4747, 0.1855], ["C", "1a", 0.3083, 0.2963, 0.3566], ["C", "1a", 0.3317, 0.8226, -0.0016], ["C", "1a", 0.4241, 0.7502, 0.5183], ["C", "1a", 0.4499, 0.2248, 0.1905], ["C", "1a", 0.5392, 0.5798, 0.5023], ["C", "1a", 0.552, 0.679, 0.2918], ["C", "1a", 0.5914, 0.8457, 0.5093], ["C", "1a", 0.6093, 0.5338, 0.8451], ["C", "1a", 0.6764, 0.048, 0.8451], ["C", "1a", 0.7111, 0.4295, 0.3514], ["C", "1a", 0.7348, 0.5505, 0.5575], ["C", "1a", 0.7379, 0.4721, 0.2351], ["C", "1a", 0.7517, 0.5516, 0.7388], ["C", "1a", 0.757, 0.72, 0.5684], ["C", "1a", 0.8624, 0.3523, 0.1828], ["C", "1a", 0.8977, 0.1814, 0.3513], ["C", "1a", 0.9068, 0.9911, 0.8337], ["C", "1a", 0.9771, 0.4947, 0.753], ["C", "1a", 0.9755, 0.8255, 0.0015], ["H", "1a", 0.0175, 0.5687, 0.802], ["H", "1a", 0.0707, 0.5078, 0.6724], ["H", "1a", 0.1211, 0.0613, 0.1705], ["H", "1a", 0.169, 0.9715, 0.7115], ["H", "1a", 0.2164, 0.6129, 0.9856], ["H", "1a", 0.2774, 0.088, 0.9812], ["H", "1a", 0.309, 0.8089, 0.4628], ["H", "1a", 0.3451, 0.7373, 0.6026], ["H", "1a", 0.3693, 0.8403, 0.9089], ["H", "1a", 0.4714, 0.7723, 0.0367], ["H", "1a", 0.4543, 0.4856, 0.543], ["H", "1a", 0.4522, 0.5778, 0.8265], ["H", "1a", 0.4568, 0.7981, 0.2938], ["H", "1a", 0.5407, 0.1288, 0.149], ["H", "1a", 0.5381, 0.9489, 0.5514], ["H", "1a", 0.5816, 0.9962, 0.3668], ["H", "1a", 0.6109, 0.9739, 0.8072], ["H", "1a", 0.6135, 0.0362, 0.9321], ["H", "1a", 0.63, 0.4067, 0.8871], ["H", "1a", 0.64, 0.6041, 0.8995], ["H", "1a", 0.6354, 0.1751, 0.804], ["H", "1a", 0.8686, 0.4854, 0.512], ["H", "1a", 0.8421, 0.7901, 0.0555], ["H", "1a", 0.9093, 0.7442, 0.5359], ["H", "1a", 0.8809, 0.0646, 0.0548], ["H", "1a", 0.9622, 0.0607, 0.3946], ["H", "1a", 0.9492, 0.9261, 0.6763], ["H", "1a", 0.9578, 0.1313, 0.671], ["H", "1a", 0.9691, 0.8084, 0.2354], ["H", "1a", 1.0094, 0.3667, 0.7936], ["O", "1a", 0.2188, 0.9693, 0.144], ["O", "1a", 0.6757, 0.897, 0.3987], ["O", "1a", 0.6984, 0.4652, 0.6676], ["O", "1a", 0.7094, 0.7179, 0.6835], ["O", "1a", 0.9643, 0.8257, 0.8894], ["O", "1a", 0.9948, 0.0808, 0.8881], ["N", "1a", 0.0956, 0.5847, 0.3339], ["N", "1a", 0.1649, 0.63, 0.148], ["N", "1a", 0.3791, 0.3668, 0.1273], ["N", "1a", 0.4212, 0.1848, 0.3015], ["N", "1a", 0.5928, 0.5657, 0.386], ["N", "1a", 0.6359, 0.6282, 0.1999], ["N", "1a", 0.7865, 0.2866, 0.4121], ["N", "1a", 0.9401, 0.2079, 0.2405], ["Cl", "1a", 0.2696, 0.2461, 0.4987], ["Cl", "1a", 0.9232, 0.3878, 0.0417]], "relaxed_in": "r²SCAN+rVV10", "starting_structure": "a measured one from the Crystallography Open Database"}, "values": {"filled_shells": {"C 2p": {"electrons_per_atom": 2.6, "centre_eV": -4.96, "lower_mark_eV": -9.3, "upper_mark_eV": -1.5}, "H 1s": {"electrons_per_atom": 0.7, "centre_eV": -5.03, "lower_mark_eV": -10.0, "upper_mark_eV": -2.1}, "O 2p": {"electrons_per_atom": 4.6, "centre_eV": -3.18, "lower_mark_eV": -8.2, "upper_mark_eV": -0.2}, "N 2p": {"electrons_per_atom": 3.6, "centre_eV": -4.22, "lower_mark_eV": -10.1, "upper_mark_eV": -0.8}, "Cl 3p": {"electrons_per_atom": 5.0, "centre_eV": -3.19, "lower_mark_eV": -6.7, "upper_mark_eV": -1.6}}, "shares_within_0.3_eV_of_the_valence_band_top_percent": {"O 2p": 57, "C 2p": 25, "H 1s": 7, "N 2p": 6, "Cl 3p": 1, "the rest": 4}, "shares_within_0.3_eV_of_the_conduction_band_bottom_percent": {"C 2p": 63, "N 2p": 28, "Cl 3p": 4, "the rest": 4}, "shares_of_the_highest_filled_state_percent": {"O 2p": 59, "C 2p": 26, "H 1s": 7, "N 2p": 4, "the rest": 4}, "shares_of_the_lowest_empty_state_percent": {"C 2p": 63, "N 2p": 29, "Cl 3p": 3, "the rest": 4}}, "ground_state": {"method": "r²SCAN+rVV10", "program": "our DFT code", "energy_above_hull_meV_per_atom": 264, "magnetic_order": "none"}, "notes_on_the_results": {"notes": ["What a shell has below the lowest energy that is counted, as in the 2s bands of N, O and F, is left out, so its count can be short. That limit may run through a band here, so the marks and centres of H 1s and N 2p may depend on it."]}, "run_times": {"this_property": ["Our DFT code, r²SCAN+rVV10 single point with density of states (72 atoms, 36 k-points, 315-point k-mesh for the density of states): 6.1 min on 16 vCPUs (AMD EPYC)."]}}